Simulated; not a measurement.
{"formula": "ZnInRhO4", "space_group": "Imma", "property": "large polarons", "method": {"name": "r²SCAN, by Fröhlich's model and Feynman's solution of it, from the band masses, the Born charges and the vibrations at Γ", "program": "dft", "known_error": "In our tests on six simple semiconductors and halides, the electrons' coupling lay within 20% of the value that follows from measurements in five (listed by Devreese, arXiv:cond-mat/0004497) and was half of it in CuCl (whose measured phonon we took from memory), and holes, edges of d or f bands and compounds of Pb, Bi or Po weren't tested."}, "notes": ["Spin–orbit coupling is left out. Where an edge is made of the levels of In, other than s levels, it can change that carrier's mass severalfold, and the other values change with the mass.", "Masses are in electron masses, at the polar phonons' energy from each band edge, and α is the Fröhlich coupling. The model leaves out short-range forces, which can trap a carrier whatever its α.", "Here k is in the reciprocal vectors of the cell that is given.", "The remaining notes are on the crystal's structure and ground state.", "The gap of an oxide of Zn, Cd, In or tetravalent Sn in r²SCAN is often half the real one."], "caution": "Some of these results are doubtful; see the notes after them.", "values": {"electron_frohlich_coupling": 1.12, "electron_polaron_binding_meV": 62, "electron_polaron_mass_m_e": 0.64, "hole_frohlich_coupling": 2.3, "hole_polaron_binding_meV": 130, "hole_polaron_mass_m_e": 3.4, "mean_longitudinal_polar_phonon_meV": 55}, "structure": {"cell": {"a": 6.138, "b": 6.215, "c": 8.686}, "sites": [["Zn", "4e", 0, 0.25, 0.6192], ["In", "4a", 0, 0, 0], ["Rh", "4c", 0.25, 0.25, 0.25], ["O", "8h", 0, 0.0243, 0.2501], ["O", "8i", 0.2402, 0.25, 0.0122]], "relaxed_in": "r²SCAN", "starting_structure": "a calculated one from the Alexandria database"}, "ground_state": {"method": "r²SCAN", "program": "dft", "energy_above_hull_meV_per_atom": 30, "magnetic_order": "none"}, "notes_on_the_results": {"notes": ["ε∞ is 5.33 and ε₀ is 10.9, and 1/ε∞ − 1/ε₀, as a mean over directions, is 0.0957. The longitudinal polar modes that screen most lie between 24 and 78 meV. One mean stands for them only roughly.", "Electrons, at the zone-boundary point k = (0, 0, 1): the conductivity mass is 0.52, and α uses ⟨√m⟩² = 0.52. Summed over the polar modes, α is 1.12, and with a mean phonon of 55 meV the length √(ħ/2mω) is 11.5 Å. The polaron is bound by 62.3 meV, and its mass is 0.64.", "Holes, at the zone-boundary point k = (0, 0, 1): the conductivity mass is 2.2, and α uses ⟨√m⟩² = 2.2. Summed over the polar modes, α is 2.30, and with a mean phonon of 55 meV the length √(ħ/2mω) is 5.6 Å. The polaron is bound by 130 meV, and its mass is 3.4. So heavy a carrier, with so short a length, may really be a small polaron, which this model doesn't describe.", "With so narrow a calculated gap, ε∞ and a light band's mass can be far off, and the polarons' values with them."]}, "run_times": {"this_property": ["r²SCAN DFPT Γ-point phonons, permittivity and Born charges with their ground state (14 atoms, 5×5×5 k-mesh, further k-points of its own for the field's response): 81 s on 16 vCPUs (Intel Xeon).", "r²SCAN single point with band energies (14 atoms, 4×4×4 k-mesh, bands at 56 k-points): 11 s on 4 vCPUs (AMD EPYC).", "Together these used 22 vCPU-minutes."]}}